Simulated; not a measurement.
{"formula": "CaUSbO2", "space_group": "I4mm", "property": "magnetic ordering temperature, exchange couplings and magnons", "method": {"name": "r²SCAN linear response, with a classical Monte Carlo", "program": "The DFT code and UppASD 6.0.2", "known_error": "Our tests had too few crystals with such spins to give its error, but a weak ferromagnet's temperature can be over ten times too high."}, "notes": ["These values belong to the calculated collinear order, which may well not be the real one, and another order would have others.", "The spins are turned slightly, with all the electrons free to relax, and the energy is mapped on E = −Σ J e·e over pairs of unit vectors, so a positive J favours parallel spins.", "The response is on a k-mesh of 300 points, with 212 empty bands and a smearing of 0.1 eV.", "The Curie–Weiss temperature is much rougher than an ordering temperature, and can have the wrong sign where couplings compete.", "The remaining notes are on the crystal's structure and ground state.", "A partly filled 5f shell has several states in r²SCAN, and a calculation can end in one that is up to 0.1 eV per atom above the lowest, with another gap and another ranking of the magnetic orders. In our tests, r²SCAN's volumes for metals with moments on uranium ran from 4% too small to 7% too large.", "DFT can miss strong correlation in the 5f bands of uranium, so the real states at the Fermi level may be quite different.", "Without a U, r²SCAN can turn an insulating oxide or halide with moments into a metal.", "r²SCAN can give a metal moments that are too large, or that the real one lacks, and can choose the wrong order."], "caution": "Some of these results are doubtful; see the notes after them.", "values": {"neel_temperature_K": null}, "structure": {"cell": {"a": 3.884, "c": 13.111}, "sites": [["Ca", "2a", 0, 0, 0], ["U", "2a", 0, 0, 0.322], ["Sb", "2a", 0, 0, 0.6606], ["O", "4b", 0, 0.5, 0.3986]], "relaxed_in": "r²SCAN", "starting_structure": "a calculated one from the Alexandria database"}, "ground_state": {"method": "r²SCAN", "program": "dft", "energy_above_hull_meV_per_atom": 31, "magnetic_order": "antiferromagnetic", "kind_of_order_is_decided_in_this_method": false}, "notes_on_the_results": {"notes": ["Because of the f moments of U, none of the figures below is given as a value.", "An oxide or a halide without a gap is often a false metal, whose couplings can be far from the real crystal's.", "In this calculation it is a metal. Its spins are U 1.72 μB, with what they induce around them. Spin–orbit coupling is left out, and the functional describes the f moments of U badly, so what follows may be far from the truth.", "The chief couplings in meV, each with the first atom's number of such neighbours and how their spins lie: U–U +11.2 (3 at 3.88 Å, parallel), +6.5 (1 at 3.88 Å, opposed), −3.5 (2 at 5.49 Å, opposed), +2.3 (2 at 5.49 Å, parallel), +0.32 to +0.48 (8 at 7.11 Å, 75% opposed), −4.6 (2 at 7.77 Å, parallel), −2.2 (2 at 7.77 Å, opposed), −1.2 (2 at 8.68 Å, opposed), −0.6 (6 at 8.68 Å, 67% opposed), +0.10 to +0.26 (16 at 8.98 Å, half opposed). They are chosen by strength, number and nearness, and the strongest left out is U–U −0.8 (1 at 11.65 Å, parallel), +0.7 (2 at 11.65 Å, parallel), +0.1 (1 at 11.65 Å, opposed).", "All of one atom's couplings add up to: U +35.4 meV. In such a sum each counts as positive where it favours this order. The model fades them out between 7 and 14 Å, and each sum is of the faded ones, though the chief couplings are given whole. Pairs that the crystal's symmetry relates have different couplings in this order, which no Heisenberg model on a rigid lattice would give. One cause may be that the order strains the cell, so that the pairs' lengths differ from those listed by up to 0.02 Å. The couplings are therefore averaged, and then add up to: U +20.7 meV. In the model, parallel spins lie 2.6 meV per spin below this order, with the structure held.", "Cooled in UppASD, the model ends in a spiral or canted state, 5.0 meV per spin below this order. That gain is 32.4% of the cooled state's energy. In that state the U–U pairs at 3.88 Å that are opposed in this order have a mean cosine of +0.71, and the U–U pairs at 3.88 Å that are parallel in this order have a mean cosine of +0.68. That is for the averaged couplings. With those that were calculated, a small turn lowers this order's energy.", "In a classical Monte Carlo (UppASD) the cooled state orders at 46 K, against 118 K in mean field. That state isn't the collinear order that was calculated. Couplings from small turns may not hold so far from the calculated order, so they suggest only that turning some spins would lower it. The Curie–Weiss temperature is +100 K.", "The remaining notes are on the crystal's structure and ground state.", "The ground state's moments on uranium are the spins alone, without the orbital moments that spin–orbit coupling brings. The real moments on uranium, and their order, may be quite different, and in many such metals they vanish.", "The magnetic order is undecided, since the lowest states are too close to rank with confidence.", "In its magnetic order, a distortion shifts atoms by up to 0.02 Å, which is averaged out in the structure that is given.", "Spin–orbit coupling takes the ground state's density of states at the Fermi level from 0.30 to 0.37 per eV per atom."]}, "run_times": {"this_property": ["r²SCAN single point (20 atoms, 48 k-points, spin-polarised, light settings): 39 s on 16 vCPUs (Intel Xeon).", "r²SCAN single point with exchange couplings (20 atoms, 300 k-points, spin-polarised): 80 min on 32 vCPUs (Intel Xeon).", "UppASD, classical Heisenberg Monte Carlo temperature scan with the model's ground state (4 spins and 228 couplings per cell, supercells of some thousands of spins): 31 s on 16 vCPUs (AMD EPYC).", "Together these used 43 vCPU-hours."]}}